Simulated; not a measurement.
{"formula": "NaTiO(AsO4)", "space_group": "P2_1/c", "property": "refractive index and optical absorption", "method": {"name": "r²SCAN by independent particles, moved to HSE06's gap, without excitons, local fields, phonons or spin–orbit coupling", "program": "dft", "known_error": "In our tests on 54 crystals with direct gaps over 1.2 eV, it missed the refractive index measured below the gap by 3% on average, while Abbe numbers were about a quarter too high, and absorption near the edge was often only half the measured."}, "notes": ["The onsets share the error of HSE06's gap. In our tests on 35 oxides of early transition metals to which it gave over 4 eV, HSE06's gap was always wider than the measured one, mostly an edge of absorption, by 1.0 eV on average.", "The remaining notes are on the crystal's structure and ground state.", "In a wide-gap oxide of Ti, V, Nb, Ta, Mo or W, the gap in r²SCAN is typically 0 to 15% below the measured edge of absorption, by our tests."], "structure": {"cell": {"a": 6.716, "b": 8.779, "c": 7.192, "beta": 114.54}, "sites": [["Na", "4e", 0.2474, 0.075, 0.2367], ["Ti", "4e", 0.2523, 0.7434, 0.9829], ["As", "4e", 0.2495, 0.0678, 0.7486], ["O", "4e", 0.0563, 0.1827, 0.5813], ["O", "4e", 0.1507, 0.5408, 0.3858], ["O", "4e", 0.2502, 0.6856, 0.7511], ["O", "4e", 0.3562, 0.5381, 0.1162], ["O", "4e", 0.4355, 0.1878, 0.913]], "relaxed_in": "r²SCAN", "starting_structure": "a calculated one from the Materials Project"}, "values": {"refractive_index_at_long_wavelengths": 1.91, "electronic_permittivity": 3.64, "refractive_index_at_589_nm": 1.95, "refractive_index_at_589_nm_by_polarisation": {"perpendicular to the bc plane": 1.86, "along b": 1.89, "along c": 2.1}, "birefringence_at_long_wavelengths": 0.209, "birefringence_at_589_nm": 0.234, "abbe_number": 28, "onset_of_direct_absorption_at_1_per_μm_eV": 4.92, "onset_above_band_gap_eV": 0.1, "onset_of_direct_absorption_at_10_per_μm_eV": 5.26, "direct_absorption_at_589_nm_per_μm": 0, "efficiency_of_an_ideal_solar_cell_0.5_μm_thick_by_direct_absorption_percent": 0.0}, "ground_state": {"method": "r²SCAN", "program": "dft", "energy_above_hull_meV_per_atom": 0, "magnetic_order": "none"}, "notes_on_the_results": {"notes": ["Every transition is moved up by 1.27 eV, which makes the least direct gap 4.87 eV, as in HSE06. The band gap in HSE06 is 4.82 eV, and without phonons nothing is absorbed between the two.", "The transition across r²SCAN's least direct gap, at Γ, is weak: its Kane energy 2|p|²/m is 0.21 eV, as a mean over polarisations. That is summed over the 2 transitions within about 0.03 eV of the lowest. The first transition at that point whose mean Kane energy is 1 eV or more lies 0.54 eV higher.", "Some polarisation reaches 1 per μm at 4.88 eV, and at 5.07 eV all of them do, a spread of 0.19 eV. The first polarisation lies perpendicular to the ab plane and the last along b, 90° apart.", "Up to 12 eV, the mean ε₂, smoothed by 0.1 eV, has peaks of 5.6 at 5.9 eV and 3.7 at 8.6 eV."]}, "run_times": {"this_property": ["HSE06 single point with band energies (32 atoms, 20 k-points, bands at 8 k-points): 64 s on 16 vCPUs (AMD EPYC).", "r²SCAN single point with independent-particle optics, 2 runs (32 atoms, 48 k-points): 21 s (1 k-point for the optics, 72 empty bands) and 4.4 min (107 empty bands, k·p interpolation between the k-points) on 16 vCPUs (AMD EPYC).", "Together these used 93 vCPU-minutes."]}}